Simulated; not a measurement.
{"material": "amorphous SiO₂/largely crystalline HfO₂ with an oxide layer of Li, at 3.6×10¹⁴ cations/cm²", "family": "thinner and thicker dipole layers between amorphous silica and largely crystalline hafnia", "design": {"dopant": "Li", "codopant": null, "share": 50, "cations": 4}, "added_cations_1e14_per_cm2": {"Li": 3.63}, "method": "Learned potentials made this structure. NEP89 quenched the two films, and PET-MAD relaxed them, and then, with every mass set to 25 u, melted the middle of the stack at 5000 K, held it at 3200 K for 4.5 ps, cooled it to 1400 K in 9 ps and then to 100 K, and relaxed it. r²SCAN at 500 eV (PAW, Γ point, dipole correction) then relaxed it for up to 12 steps, towards 0.12 eV/Å. Atoms tagged 0 stayed where the potentials put them, and those tagged 2 moved as one body. The undoped stacks' and crystalline oxides' values were calculated beforehand in the DFT code, with the same PAW files. A threshold shift is the vacuum step of a blank, which is the same stack with a layer of HfO₂, less this stack's. The blank's layer has as many cations as this one. What HSE06 adds to the blank is taken from a blank with eight. No cell was tested for whether bonds still join the silica to the hafnia.", "check_against_measurements": "At this dose the method failed its check. With La, Al and Y, mean shifts from the blank were 0.165 V off, where predicting no shift gives 0.166, though the three came out in the measured order. From the stack with no layer, which wasn't the check's zero, they were 0.05 V off. The measured values were interpolated or scaled from other doses, and the other elements and quantities are unchecked at this one. No measured shift was compared for Li.", "limits": "There is no silicon channel, gate metal or fixed charge, and the layer was put at the interface by hand. The potentials have no explicit long-range electrostatics. PET-MAD's energies favour large dipoles more than r²SCAN's do, so it probably exaggerates differences between layers. The slab's free faces can set its gap. The melt's height is fixed by an assumed volume for each oxide, which the added thickness mostly repeats.", "note": "This is one small glass. Its step scatters from glass to glass by 0.6 to 1.2 V, depending on the layer, so only the mean of many is a prediction. A state's shares are as the DFT code divides it among the atoms, and another division would give other shares.", "zero_of_the_shifts": "The blank only adds HfO₂ to HfO₂, which should shift nothing, yet its vacuum step lies 0.21 ± 0.05 V from that of the stack with no layer, for an unknown cause. So the zero of these shifts is unsure by about that much, and those from the blank were mostly more negative than the measured ones.", "threshold_shift_of_all_cells_V": {"mean": -0.721, "standard_error": 0.085, "cells": 127, "mean_from_the_stack_with_no_layer": -0.509}, "r2SCAN": {"vacuum_step_hafnia_less_silica_eV": 0.001, "slab_gap_eV": 4.223, "highest_filled_state_shares": {"O": 0.94, "Si": 0.0, "Hf": 0.05, "Li": 0.01}, "lowest_empty_state_shares": {"O": 0.67, "Si": 0.19, "Hf": 0.06, "Li": 0.07}, "threshold_shift_V": -1.733, "largest_force_left_eV_per_angstrom": 0.09, "dopants": {"Li": {"effective_coordination_number": 2.96, "oxygen_bond_angstrom": 1.934, "share_of_its_oxygens_on_Si": 0.31, "share_of_its_oxygens_on_Hf": 0.85}}, "Si_O_Si_bridges": 46, "oxygens_on_one_Si": 4, "O_O_bonds": 0}, "structure_from_the_learned_potentials": {"cell_angstrom": [10.5, 10.5, 27.0], "elements": "O O O O Si O O Si Si Si O O Si O O O O Si Si O O O O O Si Si O Si O O O O O Si Si Si O Si Si Si Si O O O O O O Si O O O O O O O O O O Si Si Si O O Si O O Si O O O Si O O O O O Hf O O Hf O O O O Hf O O O O O O O Hf O Hf O Hf O O Hf O O Hf Hf Hf Hf O Hf Hf O O Hf O O Hf O O O O O O Hf Hf O Hf O O O O O Hf Hf Hf O O Hf O Hf O O Hf O O O Li Li O Li Li O", "tags": "101101000001100010010001011001010111111110001101100101011110111010010001211112222122122111112211122211121112211212122121211121121212222212211222111111", "positions_angstrom": [[2.985, 7.262, 9.576], [8.428, 9.501, 7.382], [1.043, 3.627, 12.148], [1.03, 6.352, 12.931], [6.46, 1.243, 5.906], [7.111, 6.157, 12.339], [7.334, 5.438, 5.623], [0.918, 10.482, 6.42], [5.293, 10.36, 8.151], [8.407, 6.592, 6.081], [3.147, 2.494, 5.989], [9.486, 5.283, 11.718], [6.132, 9.116, 10.587], [2.041, 4.934, 5.959], [6.105, 4.55, 7.873], [6.341, 0.931, 7.498], [5.278, 10.257, 9.756], [0.314, 2.493, 8.233], [7.405, 8.448, 8.078], [1.967, 10.004, 10.029], [0.814, 1.424, 7.143], [8.409, 8.034, 5.251], [5.873, 8.886, 7.689], [4.673, 5.257, 10.063], [0.693, 5.272, 6.827], [5.201, 0.389, 12.656], [5.625, 1.818, 12.034], [3.574, 0.929, 6.034], [9.287, 2.164, 8.626], [5.362, 2.781, 9.655], [3.861, 0.274, 7.51], [3.796, 10.333, 12.061], [2.281, 0.068, 5.522], [0.644, 9.478, 9.232], [2.382, 7.354, 12.997], [0.591, 5.155, 11.881], [8.134, 4.441, 13.81], [1.454, 6.763, 9.479], [9.042, 1.25, 9.942], [7.983, 4.792, 12.22], [2.273, 10.17, 11.613], [7.872, 6.982, 7.573], [10.147, 10.115, 5.472], [5.003, 0.852, 5.236], [6.302, 9.747, 12.097], [0.402, 7.967, 9.784], [0.218, 3.897, 7.492], [6.455, 2.398, 10.794], [1.547, 1.069, 12.018], [9.927, 5.966, 6.056], [1.153, 6.205, 8.055], [5.294, 7.764, 10.655], [7.592, 0.254, 5.246], [1.73, 8.824, 12.423], [3.555, 4.084, 8.0], [7.467, 1.232, 10.248], [3.464, 6.614, 12.053], [7.336, 3.685, 11.234], [0.8, 2.291, 11.253], [6.264, 4.364, 6.241], [4.133, 6.686, 10.578], [9.853, 10.355, 9.694], [1.26, 5.532, 10.48], [4.898, 4.13, 8.913], [1.178, 2.468, 9.65], [6.743, 2.852, 5.791], [3.355, 4.049, 6.374], [0.287, 9.532, 15.94], [0.94, 9.397, 7.624], [4.732, 4.597, 5.686], [8.635, 9.6, 5.773], [7.458, 8.706, 9.709], [4.552, 9.5, 19.949], [5.192, 0.538, 14.24], [9.714, 1.953, 11.251], [8.265, 5.833, 16.181], [9.721, 4.183, 16.474], [7.321, 0.753, 21.708], [2.023, 9.498, 19.742], [0.781, 2.5, 21.331], [7.32, 7.756, 21.72], [8.83, 7.631, 14.343], [7.32, 4.249, 21.714], [4.877, 4.254, 21.757], [4.324, 0.654, 16.207], [4.877, 7.748, 21.759], [4.556, 2.502, 19.944], [8.235, 9.715, 16.086], [8.402, 0.747, 18.153], [8.449, 4.241, 18.132], [3.081, 4.179, 18.177], [5.556, 9.337, 16.099], [6.026, 2.501, 21.337], [9.799, 9.499, 19.951], [6.864, 5.979, 17.642], [5.788, 7.639, 17.872], [7.075, 2.594, 17.69], [4.879, 0.752, 21.759], [7.272, 6.009, 19.759], [6.024, 9.5, 21.34], [0.253, 5.964, 16.063], [3.138, 7.848, 18.048], [9.661, 0.787, 16.548], [0.775, 6.001, 21.333], [1.937, 2.511, 17.577], [1.723, 9.501, 17.67], [0.635, 0.743, 17.907], [3.438, 7.75, 20.228], [6.02, 6.001, 21.34], [3.232, 5.93, 16.302], [0.632, 4.2, 17.861], [8.685, 7.752, 20.242], [3.346, 2.387, 16.095], [7.27, 9.502, 19.755], [7.378, 6.283, 14.361], [4.554, 6.002, 19.94], [10.133, 4.254, 21.762], [8.357, 2.469, 16.172], [2.074, 7.754, 21.706], [5.912, 0.96, 17.423], [9.801, 6.004, 19.947], [1.784, 5.943, 17.613], [6.925, 9.45, 17.612], [3.194, 0.709, 18.082], [3.44, 4.252, 20.225], [2.965, 7.743, 14.404], [5.935, 4.212, 17.36], [2.027, 2.503, 19.742], [8.372, 7.805, 17.957], [2.074, 4.247, 21.7], [4.212, 7.691, 16.247], [3.442, 0.751, 20.226], [8.688, 4.252, 20.24], [10.134, 0.752, 21.76], [9.803, 2.504, 19.948], [0.779, 9.498, 21.332], [0.366, 2.464, 16.051], [8.691, 0.752, 20.237], [2.074, 0.748, 21.696], [5.814, 6.557, 15.517], [9.643, 7.758, 16.315], [2.024, 6.007, 19.747], [10.132, 7.749, 21.764], [7.276, 2.506, 19.753], [9.734, 7.395, 12.743], [6.795, 9.845, 14.765], [0.63, 7.762, 17.771], [1.801, 9.29, 14.71], [4.149, 4.246, 16.611], [2.999, 9.615, 16.076]]}, "structure_after_r2SCAN": {"cell_angstrom": [10.5, 10.5, 27.0], "elements": "O O O O Si O O Si Si Si O O Si O O O O Si Si O O O O O Si Si O Si O O O O O Si Si Si O Si Si Si Si O O O O O O Si O O O O O O O O O O Si Si Si O O Si O O Si O O O Si O O O O O Hf O O Hf O O O O Hf O O O O O O O Hf O Hf O Hf O O Hf O O Hf Hf Hf Hf O Hf Hf O O Hf O O Hf O O O O O O Hf Hf O Hf O O O O O Hf Hf Hf O O Hf O Hf O O Hf O O O Li Li O Li Li O", "tags": "101101000001100010010001011001010111111110001101100101011110111010010001211112222122122111112211122211121112211212122121211121121212222212211222111111", "positions_angstrom": [[2.952, 7.211, 9.596], [8.428, 9.501, 7.382], [1.047, 3.563, 12.137], [0.941, 6.279, 12.894], [6.46, 1.243, 5.906], [7.011, 5.958, 12.356], [7.334, 5.438, 5.623], [0.918, 10.482, 6.42], [5.293, 10.36, 8.151], [8.407, 6.592, 6.081], [3.147, 2.494, 5.989], [9.422, 5.147, 11.752], [6.108, 9.09, 10.591], [2.041, 4.934, 5.959], [6.105, 4.55, 7.873], [6.341, 0.931, 7.498], [5.266, 10.236, 9.749], [0.314, 2.493, 8.233], [7.405, 8.448, 8.078], [1.968, 9.953, 10.022], [0.814, 1.424, 7.143], [8.409, 8.034, 5.251], [5.873, 8.886, 7.689], [4.684, 5.242, 10.063], [0.693, 5.272, 6.827], [5.165, 0.313, 12.69], [5.597, 1.736, 12.038], [3.574, 0.929, 6.034], [9.287, 2.164, 8.626], [5.317, 2.747, 9.637], [3.861, 0.274, 7.51], [3.782, 10.27, 12.028], [2.281, 0.068, 5.522], [0.636, 9.454, 9.232], [2.308, 7.245, 12.968], [0.528, 5.068, 11.862], [8.019, 4.17, 13.781], [1.416, 6.731, 9.496], [9.022, 1.225, 9.924], [7.92, 4.625, 12.224], [2.256, 10.096, 11.614], [7.872, 6.982, 7.573], [10.147, 10.115, 5.472], [5.003, 0.852, 5.236], [6.284, 9.702, 12.099], [0.373, 7.944, 9.769], [0.218, 3.897, 7.492], [6.405, 2.306, 10.77], [1.508, 0.986, 12.006], [9.927, 5.966, 6.056], [1.153, 6.205, 8.055], [5.256, 7.745, 10.669], [7.592, 0.254, 5.246], [1.731, 8.732, 12.39], [3.555, 4.084, 8.0], [7.443, 1.16, 10.21], [3.41, 6.514, 12.038], [7.317, 3.577, 11.155], [0.785, 2.224, 11.253], [6.264, 4.364, 6.241], [4.111, 6.651, 10.588], [9.846, 10.338, 9.665], [1.162, 5.477, 10.453], [4.898, 4.13, 8.913], [1.17, 2.435, 9.65], [6.743, 2.852, 5.791], [3.355, 4.049, 6.374], [0.01, 9.178, 15.98], [0.94, 9.397, 7.624], [4.732, 4.597, 5.686], [8.635, 9.6, 5.773], [7.436, 8.673, 9.71], [4.216, 9.143, 19.977], [5.085, 0.369, 14.275], [9.695, 1.902, 11.244], [7.989, 5.477, 16.208], [9.432, 3.831, 16.503], [6.984, 0.396, 21.737], [1.686, 9.141, 19.771], [0.444, 2.143, 21.359], [6.984, 7.399, 21.749], [8.59, 7.311, 14.406], [6.984, 3.892, 21.743], [4.541, 3.897, 21.786], [4.034, 0.33, 16.269], [4.541, 7.391, 21.788], [4.22, 2.145, 19.972], [7.95, 9.365, 16.132], [8.093, 0.397, 18.178], [8.136, 3.892, 18.155], [2.77, 3.84, 18.177], [5.269, 9.027, 16.108], [5.689, 2.144, 21.366], [9.463, 9.142, 19.98], [6.568, 5.627, 17.675], [5.481, 7.29, 17.889], [6.774, 2.258, 17.718], [4.542, 0.396, 21.788], [6.935, 5.652, 19.788], [5.688, 9.143, 21.369], [-0.021, 5.614, 16.09], [2.832, 7.496, 18.075], [9.364, 0.442, 16.586], [0.439, 5.644, 21.362], [1.629, 2.165, 17.6], [1.425, 9.157, 17.704], [0.33, 0.395, 17.941], [3.101, 7.393, 20.257], [5.684, 5.644, 21.369], [2.944, 5.616, 16.294], [0.323, 3.851, 17.891], [8.348, 7.395, 20.27], [3.045, 2.038, 16.114], [6.934, 9.145, 19.784], [7.151, 5.964, 14.406], [4.218, 5.645, 19.969], [9.796, 3.897, 21.79], [8.058, 2.122, 16.195], [1.738, 7.396, 21.735], [5.613, 0.613, 17.487], [9.464, 5.647, 19.976], [1.502, 5.592, 17.629], [6.631, 9.112, 17.646], [2.896, 0.367, 18.109], [3.104, 3.894, 20.254], [2.828, 7.533, 14.408], [5.633, 3.867, 17.364], [1.691, 2.146, 19.771], [8.054, 7.439, 17.992], [1.738, 3.89, 21.728], [3.949, 7.361, 16.302], [3.106, 0.394, 20.254], [8.352, 3.896, 20.269], [9.797, 0.395, 21.788], [9.467, 2.147, 19.976], [0.443, 9.141, 21.361], [0.08, 2.115, 16.077], [8.354, 0.395, 20.266], [1.737, 0.391, 21.725], [5.563, 6.253, 15.52], [9.365, 7.407, 16.386], [1.688, 5.65, 19.775], [9.795, 7.392, 21.793], [6.94, 2.149, 19.782], [9.496, 7.121, 12.839], [6.535, 9.594, 14.841], [0.327, 7.414, 17.821], [1.528, 8.996, 14.783], [3.837, 3.902, 16.604], [2.715, 9.298, 16.127]]}, "run_times": ["melt and quench of 2 cells with the learned potential PET-MAD, 64 runs (150 atoms): 2,123 to 4,184 s each on 4 vCPUs (AMD EPYC, Intel Xeon).", "r²SCAN relaxation, 127 runs (150 atoms): 63 to 584 s each on 16 vCPUs (AMD EPYC, Intel Xeon).", "HSE06 single point, 4 runs (150 atoms): 293 to 664 s each on 16 vCPUs (AMD EPYC)."]}